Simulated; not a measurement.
{"formula": "Fe2Rh7Pt2", "space_group": "P-1", "property": "plasma frequency and Fermi velocity", "method": {"name": "r²SCAN", "program": "The DFT code and BoltzTraP2 26.3.1", "known_error": "In our tests on 28 metals, its plasma frequencies missed the measured ones by 13% in the median and were mostly too high, most of all in the magnets Fe and FeSn, at 1.7 and 2.6 times the measured."}, "notes": ["These are the figures of the magnetic order that is given, and can change much with that order.", "The remaining notes are on the crystal's structure and ground state.", "r²SCAN puts the magnetic metals Cr, Fe and Co too low in energy beside many of their compounds, so one that has been made can seem unstable, most of all where that element is among its competing phases.", "r²SCAN can give a metal moments that are too large, or that the real one lacks, and can choose the wrong order."], "caution": "Some of these results are doubtful; see the notes after them.", "structure": {"cell": {"a": 4.657, "b": 6.032, "c": 6.046, "alpha": 107.54, "beta": 105.07, "gamma": 97.62}, "sites": [["Fe", "2i", 0.4547, 0.0936, 0.8105], ["Rh", "1a", 0, 0, 0], ["Rh", "2i", 0.0927, 0.8219, 0.3661], ["Rh", "2i", 0.2712, 0.4551, 0.0895], ["Rh", "2i", 0.3661, 0.268, 0.4559], ["Pt", "2i", 0.1921, 0.6486, 0.7376]], "relaxed_in": "r²SCAN", "starting_structure": "a calculated one from the Alexandria database"}, "values": {"plasma_frequency_eV": null, "rms_fermi_velocity_1e5_m_per_s": null, "resistivity_times_mean_free_path_1e-16_ohm_m2": null}, "ground_state": {"method": "r²SCAN", "program": "dft", "energy_above_hull_meV_per_atom": 51, "magnetic_order": "antiferromagnetic"}, "notes_on_the_results": {"notes": ["The sums over the Fermi surface are at 300 K, without spin–orbit coupling. The plasma frequency is Drude's, unscreened. All electrons are taken to have one mean free path λ, which isn't calculated. Correlations that make electrons heavier are left out. The figures below failed a check, so they are only a guide, and aren't given as values.", "The plasma frequency is 3.08 eV at 9° from [1−11], 2.86 at 28° from [110] and 2.27 at 4° from [011], with a root mean square of 2.76. The root-mean-square velocity is 1.94 × 10⁵ m/s. On their own k-mesh, these sums have 1.07 states per eV and atom at the Fermi level.", "The resistivity times λ is 11.7 × 10⁻¹⁶ Ω m² at 17° from [1−11], 13.0 at 24° from [110] and 18.5 at 6° from [011], with a harmonic mean of 13.8.", "These figures aren't quite converged: between the two densest k-meshes that were used, the lowest, the middle and the highest plasma frequency differ by 0.09, 0.13 and 0.13 eV, and their root mean square by 4%.", "These figures fail our check of the slopes at some points, where the interpolated ones are about 6% too shallow."]}, "run_times": {"this_property": ["r²SCAN single point with band energies, 58 runs (22 atoms, 320 k-points, spin-polarised): from 89 s (bands at 260 k-points) to 10 min (bands at 160 k-points) on 16 vCPUs, summing to 3.3 h.", "BoltzTraP2, band interpolation and Boltzmann transport, 4 runs (22 atoms, 32 bands): from 6 s (146 irreducible k-points) to 49 s (2,810 irreducible k-points) on 4 vCPUs (AMD EPYC), summing to 73 s.", "BoltzTraP2, band interpolation and Boltzmann transport (22 atoms, 32 bands, 8,322 irreducible k-points): 3.6 min on 32 vCPUs (AMD EPYC).", "Together these used 54 vCPU-hours."]}}